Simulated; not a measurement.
{"series": "A metal's adatom takes a ligand from the terrace and desorbs (the metal and its face: Ru on Ru(0001); the element that it takes: Cl; the atoms of that element that it already has: 0; the atoms of that element on the cell's terrace: 4)", "what_changes": "its other ligands, which are O atoms", "about": "These values are gathered from the members' own records, and the series may have further members that aren't given here. A pair of members is compared in the methods that have both. The methods disagree on it if two put it in opposite orders, each by more than any stated margin, and it's otherwise too close to tell if one is within that margin. Signs are counted likewise. A percentage is null where the mean size is within the margin. Agreement between methods doesn't show that they're right.", "quantities": [{"quantity": "the barrier to the ligand's uptake, from the lowest earlier minimum, in eV", "methods_and_checks": ["Plane-wave PAW DFT on slabs in the DFT code, with no zero-point terms. A learned potential proposed the structures, r²SCAN+rVV10 converged them, and any other method is a single point on those. This sort of step hasn't been checked against measurements. In a related check of 14 measured bonds of H, O, Cl and I atoms to metals, r²SCAN+rVV10 overbound by a mean 12% (28% in the four with a halogen), where RPBE erred by 5%. RPBE has no dispersion term, so can put a state that dispersion binds, as it does a large adsorbed molecule, far too high. The methods' agreement is therefore also counted without it. Each member's path starts from just one arrangement. So a difference of several tenths of an eV, or as much as a barrier itself, may only reflect the side from which the ligand comes, or a missed path."], "members": [{"member": "1", "note": "Its own record lists a doubt. The barrier counts from before a move of 1.3 Å to the path's start, whose own saddle wasn't located. Its path ends 0.96 eV above the lowest adsorbed product found. ", "r²SCAN+rVV10": 0.41, "rev-vdW-DF2": 0.41, "RPBE": 0.41}, {"member": "2", "note": "Its own record lists a doubt. The barrier counts from before a move of 1.0 Å to the path's start, whose own saddle wasn't located. ", "r²SCAN+rVV10": 0.66, "rev-vdW-DF2": 0.64, "RPBE": 0.43}, {"member": "3", "note": "Its own record lists a doubt.", "r²SCAN+rVV10": 0.85, "rev-vdW-DF2": 0.81, "RPBE": 0.88}], "agreement": {"margin": 0.03, "all methods but RPBE": {"on_each_member's_sign": {"agree": 3, "disagree": 0}, "on_each_pair's_order": {"agree": 3, "disagree": 0}}, "all methods": {"on_each_member's_sign": {"agree": 3, "disagree": 0}, "on_each_pair's_order": {"agree": 2, "disagree": 0, "too_close_to_tell": 1}}, "rev-vdW-DF2 against r²SCAN+rVV10": {"on_each_member's_sign": {"agree": 3, "disagree": 0}, "on_each_pair's_order": {"agree": 3, "disagree": 0}, "mean_difference": -0.02, "mean_absolute_difference_as_percent_of_the_mean_size": 3.1, "mean_absolute_difference_in_changes_between_members_as_percent_of_their_mean_size": 9.1}, "RPBE against r²SCAN+rVV10": {"on_each_member's_sign": {"agree": 3, "disagree": 0}, "on_each_pair's_order": {"agree": 2, "disagree": 0, "too_close_to_tell": 1}, "mean_difference": -0.0667, "mean_absolute_difference_as_percent_of_the_mean_size": 13.5, "mean_absolute_difference_in_changes_between_members_as_percent_of_their_mean_size": 59.1}}}, {"quantity": "the reaction energy of the ligand's uptake, to the lowest adsorbed product found, in eV", "methods_and_checks": ["Plane-wave PAW DFT on slabs in the DFT code, with no zero-point terms. A learned potential proposed the structures, r²SCAN+rVV10 converged them, and any other method is a single point on those. This sort of step hasn't been checked against measurements. In a related check of 14 measured bonds of H, O, Cl and I atoms to metals, r²SCAN+rVV10 overbound by a mean 12% (28% in the four with a halogen), where RPBE erred by 5%. RPBE has no dispersion term, so can put a state that dispersion binds, as it does a large adsorbed molecule, far too high. The methods' agreement is therefore also counted without it."], "members": [{"member": "1", "note": "Its own record lists a doubt.", "r²SCAN+rVV10": -0.56, "rev-vdW-DF2": -0.45, "RPBE": -0.27}, {"member": "2", "note": "Its own record lists a doubt.", "r²SCAN+rVV10": 0.46, "rev-vdW-DF2": 0.43, "RPBE": 0.19}, {"member": "3", "note": "Its own record lists a doubt.", "r²SCAN+rVV10": 0.65, "rev-vdW-DF2": 0.62, "RPBE": 0.84}], "agreement": {"margin": 0.03, "all methods but RPBE": {"on_each_member's_sign": {"agree": 3, "disagree": 0}, "on_each_pair's_order": {"agree": 3, "disagree": 0}}, "all methods": {"on_each_member's_sign": {"agree": 3, "disagree": 0}, "on_each_pair's_order": {"agree": 3, "disagree": 0}}, "rev-vdW-DF2 against r²SCAN+rVV10": {"on_each_member's_sign": {"agree": 3, "disagree": 0}, "on_each_pair's_order": {"agree": 3, "disagree": 0}, "mean_difference": 0.0167, "mean_absolute_difference_as_percent_of_the_mean_size": 10.2, "mean_absolute_difference_in_changes_between_members_as_percent_of_their_mean_size": 11.6}, "RPBE against r²SCAN+rVV10": {"on_each_member's_sign": {"agree": 3, "disagree": 0}, "on_each_pair's_order": {"agree": 3, "disagree": 0}, "mean_difference": 0.07, "mean_absolute_difference_as_percent_of_the_mean_size": 44.9, "mean_absolute_difference_in_changes_between_members_as_percent_of_their_mean_size": 46.3}}}, {"quantity": "the desorption energy of the lowest adsorbed product found, in eV", "methods_and_checks": ["Plane-wave PAW DFT on slabs in the DFT code, with no zero-point terms. A learned potential proposed the structures, r²SCAN+rVV10 converged them, and any other method is a single point on those. This sort of step hasn't been checked against measurements. In a related check of 14 measured bonds of H, O, Cl and I atoms to metals, r²SCAN+rVV10 overbound by a mean 12% (28% in the four with a halogen), where RPBE erred by 5%. RPBE has no dispersion term, so can put a state that dispersion binds, as it does a large adsorbed molecule, far too high. The methods' agreement is therefore also counted without it."], "members": [{"member": "1", "note": "Its own record lists a doubt.", "r²SCAN+rVV10": 5.7, "rev-vdW-DF2": 5.66, "RPBE": 4.06}, {"member": "2", "note": "Its own record lists a doubt.", "r²SCAN+rVV10": 4.9, "rev-vdW-DF2": 4.47, "RPBE": 2.85}, {"member": "3", "note": "Its own record lists a doubt.", "r²SCAN+rVV10": 5.95, "rev-vdW-DF2": 5.3, "RPBE": 3.11}], "agreement": {"margin": 0.03, "all methods but RPBE": {"on_each_member's_sign": {"agree": 3, "disagree": 0}, "on_each_pair's_order": {"agree": 2, "disagree": 1}}, "all methods": {"on_each_member's_sign": {"agree": 3, "disagree": 0}, "on_each_pair's_order": {"agree": 2, "disagree": 1}}, "rev-vdW-DF2 against r²SCAN+rVV10": {"on_each_member's_sign": {"agree": 3, "disagree": 0}, "on_each_pair's_order": {"agree": 2, "disagree": 1}, "mean_difference": -0.373, "mean_absolute_difference_as_percent_of_the_mean_size": 6.8, "mean_absolute_difference_in_changes_between_members_as_percent_of_their_mean_size": 58.1}, "RPBE against r²SCAN+rVV10": {"on_each_member's_sign": {"agree": 3, "disagree": 0}, "on_each_pair's_order": {"agree": 2, "disagree": 1}, "mean_difference": -2.18, "mean_absolute_difference_as_percent_of_the_mean_size": 39.5, "mean_absolute_difference_in_changes_between_members_as_percent_of_their_mean_size": 114.3}}}, {"quantity": "the reaction energy, to the product in the gas, in eV", "methods_and_checks": ["Plane-wave PAW DFT on slabs in the DFT code, with no zero-point terms. A learned potential proposed the structures, r²SCAN+rVV10 converged them, and any other method is a single point on those. This sort of step hasn't been checked against measurements. In a related check of 14 measured bonds of H, O, Cl and I atoms to metals, r²SCAN+rVV10 overbound by a mean 12% (28% in the four with a halogen), where RPBE erred by 5%. RPBE has no dispersion term, so can put a state that dispersion binds, as it does a large adsorbed molecule, far too high. The methods' agreement is therefore also counted without it."], "members": [{"member": "1", "note": "Its own record lists a doubt.", "r²SCAN+rVV10": 5.14, "rev-vdW-DF2": 5.21, "RPBE": 3.78}, {"member": "2", "note": "Its own record lists a doubt.", "r²SCAN+rVV10": 5.36, "rev-vdW-DF2": 4.89, "RPBE": 3.04}, {"member": "3", "note": "Its own record lists a doubt.", "r²SCAN+rVV10": 6.61, "rev-vdW-DF2": 5.92, "RPBE": 3.95}], "agreement": {"margin": 0.03, "all methods but RPBE": {"on_each_member's_sign": {"agree": 3, "disagree": 0}, "on_each_pair's_order": {"agree": 2, "disagree": 1}}, "all methods": {"on_each_member's_sign": {"agree": 3, "disagree": 0}, "on_each_pair's_order": {"agree": 2, "disagree": 1}}, "rev-vdW-DF2 against r²SCAN+rVV10": {"on_each_member's_sign": {"agree": 3, "disagree": 0}, "on_each_pair's_order": {"agree": 2, "disagree": 1}, "mean_difference": -0.363, "mean_absolute_difference_as_percent_of_the_mean_size": 7.2, "mean_absolute_difference_in_changes_between_members_as_percent_of_their_mean_size": 51.7}, "RPBE against r²SCAN+rVV10": {"on_each_member's_sign": {"agree": 3, "disagree": 0}, "on_each_pair's_order": {"agree": 2, "disagree": 1}, "mean_difference": -2.11, "mean_absolute_difference_as_percent_of_the_mean_size": 37.1, "mean_absolute_difference_in_changes_between_members_as_percent_of_their_mean_size": 88.4}}}]}